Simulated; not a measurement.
{"formula": "HfTe5", "space_group": "Cmcm", "property": "dilute substitutional solute", "of": {"solute": "Zr"}, "method": {"name": "r²SCAN+rVV10 supercell, relaxed in a fixed cell and corrected for its strain", "program": "dft", "known_error": "In pure non-magnetic metals, plain r²SCAN missed 22 measured heats of solution by 0.13 eV on average and up to 0.5, 32 changes of volume by 0.6 Å³ and up to 3.8, with transition metals' the worst, and 18 bindings with a vacancy by 0.07 eV and up to 0.2, and all three heats at saturation were 0.3 to 0.7 eV too high; no compound was checked."}, "notes": ["One atom of Zr took the place of one of Hf or Te in a supercell of 60 atoms that repeats every 12.4 Å, and the atoms were relaxed in the fixed cell. Each of four unlike sites was calculated.", "An element's sites are numbered in the order in which the structure lists them.", "The values leave out spin–orbit coupling."], "caution": "Some of these results are doubtful; see the notes after them.", "values": {"replaces": "Hf", "heat_of_solution_from_its_element_eV": -3.43, "chemical_potential_of_the_replaced_atom_for_that_heat_from_its_element_eV": -3.02, "heat_of_solution_at_saturation_eV": 0.01, "change_of_volume_Å3_per_solute_atom": 0.8}, "structure": {"cell": {"a": 3.997, "b": 14.731, "c": 13.71}, "sites": [["Hf", "4c", 0, 0.184, 0.25], ["Te", "4c", 0, 0.8335, 0.25], ["Te", "8f", 0, 0.2891, 0.0657], ["Te", "8f", 0, 0.4294, 0.6495]], "relaxed_in": "r²SCAN+rVV10", "starting_structure": "a measured one from the Crystallography Open Database"}, "ground_state": {"method": "r²SCAN+rVV10", "program": "dft", "energy_above_hull_meV_per_atom": 0, "magnetic_order": "none"}, "notes_on_the_results": {"notes": ["Its heat of solution on Hf is −3.43 eV, counted from ω-Zr (space group P6/mmm, lower in r²SCAN+rVV10 than its usual form), so dissolving it gives off heat. That is for the growth of the host that favours the solute most, with a chemical potential, counted from the element at 0 K, of −3.02 eV for Hf, in equilibrium with elemental Te. The heat would be −0.61 eV on Te2, 0.35 eV on Te3 and 1.21 eV on Te1, in the growth that favours each. So those differences needn't be site preferences. The Zr prefers the site of Hf to that of Te2 by 2.85 eV where the host is grown poorest in Hf, and the site of Hf to that of Te2 by 2.69 eV where it is poorest in Te. At saturation the heat on Hf is 0.01 eV, with chemical potentials, counted from the elements at 0 K, of −3.31 eV for Zr and −2.89 eV for Hf, in equilibrium with solid ZrTe₅ from the Materials Project. With little or no cost even then, it may dissolve far beyond the dilute limit, or form a compound that isn't listed.", "With the Zr on Hf, relaxing moves the nearest atoms: 8 Te by 0.02 Å outwards. The Zr stays on the site, and as nearest neighbours has 8 Te at 2.97 to 2.99 Å. By the cell's stress and the host's bulk modulus, each atom of Zr would swell the crystal by 0.8 Å³, or 3% of a mean atom's volume. The Zr has next to no moment.", "On Te2 the Zr would change the volume by −11.6 Å³, ends 0.73 Å off the site, has next to no moment, and has 5 Te at 2.79 to 3.02 Å. On Te3 it would change the volume by +29.3 Å³, ends 2.37 Å off the site, has next to no moment, and has 5 Te at 2.67 to 2.91 Å. On Te1 it would change the volume by −10.6 Å³, ends 0.91 Å off the site, has a moment of 0.56 μB, and has 6 Te at 3.00 to 3.21 Å.", "No site between the atoms was calculated. Each cell was relaxed again after the Zr had been pushed 0.3 Å off its place, so that no symmetry could hold it. That lowered the cell's energy by 0.06 eV for the lone Zr on Te1, and the results above are for that form. A lower form may still have been missed. Zero-point motion and the entropy of vibrations are left out.", "Only the neutral solute was calculated. The host's bands only touch or overlap slightly, so the real crystal may have a gap, and a charged solute may then cost less.", "The remaining notes are on the crystal's structure and ground state.", "The ground state's bands, in r²SCAN+rVV10, touch or overlap only slightly, and that functional can close a real gap.", "Spin–orbit coupling takes the ground state's density of states at the Fermi level from 0.04 to 0.01 per eV per atom."]}, "run_times": {"this_property": ["Choice of a supercell: 5 s on 16 vCPUs (Intel Xeon).", "r²SCAN+rVV10 single point (12 atoms, 360 k-points): 38 s on 16 vCPUs (AMD EPYC).", "r²SCAN+rVV10 single point, 14 runs: from 49 s (12 atoms, 360 k-points) to 13 min (60 atoms, 72 k-points, spin-polarised) on 16 vCPUs (AMD EPYC), summing to 42 min.", "r²SCAN+rVV10 relaxation in a fixed cell, 14 runs (60 atoms, 8 k-points): from 45 s (4 steps) to 5.2 min (spin-polarised, 9 steps) on 16 vCPUs (AMD EPYC), summing to 30 min.", "Together these used 19 vCPU-hours.", "Its runs, timed or not, include those on the perfect crystal, but not any shared ones behind its elements' energies and its competing phases."]}}